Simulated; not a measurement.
{"formula": "W3MoB4", "space_group": "Imm2", "property": "Bader charges", "method": {"name": "r²SCAN, with Bader's analysis of the density", "program": "our DFT code", "known_error": "In our tests on over 100 crystals, our DFT code's and VASP's mean charges of an element differed by 0.01 e in the median, and by about 0.3 e at most, in perchlorates, where our DFT code's match a calculation with all the electrons."}, "notes": ["Sites are numbered by element in the order of the structure's list, and are given only where an element's atoms differ by 0.05 e or more.", "A Bader charge is not an oxidation state: in a salt it's usually smaller, and in an alloy it also counts how the atoms share the space.", "Our own script averages the atoms' charges, and gives any maximum of the density on a bond between two like atoms of a non-metal or metalloid to those atoms.", "Electrons between the atoms, as in an electride, count as an atom's unless the density has a maximum there.", "The values leave out spin–orbit coupling."], "values": {"mean_charges_e": {"W": 0.82, "Mo": 0.76, "B": -0.8}, "charges_of_unlike_sites_e": {"B1": -0.82, "B2": -0.81, "B3": -0.82, "B4": -0.76}, "mean_basin_volumes_Å3": {"W": 12.8, "Mo": 12.3, "B": 8.0}}, "structure": {"cell": {"a": 3.125, "b": 3.127, "c": 16.909}, "sites": [["W", "2a", 0, 0, 0], ["W", "2a", 0, 0, 0.3945], ["W", "2b", 0, 0.5, 0.6438], ["Mo", "2b", 0, 0.5, 0.2506], ["B", "2a", 0, 0, 0.5413], ["B", "2a", 0, 0, 0.8533], ["B", "2b", 0, 0.5, 0.1035], ["B", "2b", 0, 0.5, 0.7916]], "relaxed_in": "r²SCAN", "starting_structure": "a calculated one from the Open Quantum Materials Database"}, "ground_state": {"method": "r²SCAN", "program": "our DFT code", "energy_above_hull_meV_per_atom": 0, "magnetic_order": "none"}, "run_times": {"this_property": ["Our DFT code, r²SCAN single point with Bader charges (8 atoms, 1,024 k-points): 45 s on 4 vCPUs (AMD EPYC)."]}}